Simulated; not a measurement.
{"formula": "Ra2NpCmO6", "space_group": "C2/m", "property": "magnetic ground state among collinear orders", "method": {"name": "r²SCAN", "program": "dft", "known_error": "On compounds of Ce, Yb and the actinides in our tests, it told rightly whether a magnet has a net moment or is an antiferromagnet in 29 of 41, and gave moments to 30 of 43 that have no magnetic order."}, "notes": ["The moments are spins alone, and a site's is that within a sphere whose radius is about 0.4 of its atom's shortest bond.", "A label such as O2 counts that element's sites, in the structure's order.", "The values with spin–orbit coupling rest on a further run, with no atom moved and the spins started along c. All the others leave it out. A small change in an actinide's spin doesn't show that the coupling matters little.", "Nearly all the compounds of Cm and Ra from which the hull is built are copies of like elements' compounds, so a missing competing phase is likelier than usual.", "A partly filled 5f shell has several states in r²SCAN, and a calculation can end in one that is up to 0.1 eV per atom above the lowest, with another gap and another ranking of the magnetic orders. An order of the 5f electrons can distort a crystal far more here than it really does: in our tests it strained a cubic one by 3.5%.", "The moments on neptunium are the spins alone, without the orbital moment, which opposes the spin and is usually as large or larger. The real moments on neptunium, and their order, may be quite different, or they may vanish.", "r²SCAN puts the filled 5f levels of neptunium too high and the empty ones too low, so the real gap may be much wider than r²SCAN's, as it was by 1.5 to 2 eV in our tests of three dioxides.", "The ground state's two gaps alone don't show whether spin–orbit coupling has inverted the bands.", "With spin–orbit coupling a gap in r²SCAN is usually too narrow, unless the bands are inverted, so it needn't be nearer the real one than the gap without."], "caution": "Some of these results are doubtful; see the notes after them.", "values": {"magnetic_order": "antiferromagnetic", "kind_of_order_is_decided_in_this_method": false, "net_moment_μB_per_formula_unit": 0.0, "site_moments_μB": {"Np": [1.86, -1.86], "Cm": [6.32, -6.32], "O2": [0.04, -0.04]}, "with_spin_orbit": {"sizes_of_spin_moments_μB": {"Np": 1.72, "Cm": 6.13}}, "without_it_on_the_same_k_points": {"sizes_of_spin_moments_μB": {"Np": 1.86, "Cm": 6.32}}, "list_of_orders": [{"order": "parallel spins", "energy_meV_per_magnetic_atom": 0}, {"order": "the ground state's order (spins opposed in 1/3 of the Cm–Np pairs at 4.45 Å and 2/3 of the Np–Np pairs at 6.25 Å)", "energy_meV_per_magnetic_atom": 1.7}, {"order": "spins opposed in 2/3 of the Cm–Np pairs at 4.45 Å and 2/3 of the Np–Np pairs at 6.25 Å", "energy_meV_per_magnetic_atom": 11.8}, {"order": "Cm opposed to Np (spins opposed in all of the Cm–Np pairs at 4.45 Å and none of the Np–Np pairs at 6.25 Å)", "energy_meV_per_magnetic_atom": 169}]}, "structure": {"cell": {"a": 10.867, "b": 6.249, "c": 6.321, "beta": 125.18}, "sites": [["Ra", "4i", 0.2503, 0, 0.7521], ["Np", "2a", 0, 0, 0], ["Cm", "2d", 0, 0.5, 0.5], ["O", "4i", 0.2406, 0, 0.2995], ["O", "8j", 0.0297, 0.2396, 0.79]], "relaxed_in": "r²SCAN", "starting_structure": "a guess, made by putting other elements into another crystal's structure, with its cell estimated from like compounds, by learned potentials and a fit to DFT's volumes"}, "ground_state": {"method": "r²SCAN", "program": "dft", "energy_above_hull_meV_per_atom": 0}, "notes_on_the_results": {"notes": ["By their coarse meshes of k-points, the list's energies can be several meV off.", "The crystal's relaxation began in space group Fm-3m with 10 atoms in the primitive cell, and didn't keep that symmetry.", "The magnetic order is undecided, since the states that were compared may fill their orbitals differently. The values are for the one that ends lowest. Spins are opposed in 1/3 of the Cm–Np pairs at 4.44 Å and in none of the Cm–Cm pairs at 6.25 Å. The spins form alternating (100) layers, 4.4 Å apart. The pairs that O bridges at over 140° are Cm–O–Np at 4.44 Å (161 to 166°), 1/3 opposed.", "This is the lowest state found from 15 collinear starts. The list's distances and energies, per Np or Cm atom, are from rougher runs with fewer k-points, on one structure from earlier in the search, far from the final one. With the full k-points, this state lies 59 meV per Np or Cm atom below parallel spins. The list leaves out further states, from +14.4 up. In the list, the state at +169 is a metal.", "This order ends lower than in the list, after a relaxation that strains the crystal by up to 2.0% and shifts atoms by up to 0.37 Å.", "The starting structure's symmetry leaves electrons in a partly filled degenerate level, so strains that split it were tried too, and led to this state. Parallel spins weren't found with it split alike, so the difference between the two isn't a coupling of spins alone."]}}